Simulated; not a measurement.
{"formula": "MnFe", "space_group": "Cm", "property": "relaxed structure and formation energy", "method": {"name": "r²SCAN", "program": "dft", "known_error": "On magnetic metals in our tests, it missed measured formation enthalpies by 0.08 eV per atom and volumes by 2% on average. Its competing phases and elements may have used any of our builds. Put on one zero, their energies agreed within 0.13 meV per atom in nine of ten, but about one magnetic run in fifty ended in another state."}, "notes": ["A learned potential took the relaxation's first steps, and DFT finished it. No distortion of lower symmetry was looked for, except any that an order of spins or orbitals brings, so the crystal may be unstable against one.", "The hull is built from a list of measured and predicted phases of these elements, in the same method. Most of those were relaxed by a learned potential and then loosely by DFT, which in a few left the potential's cell as it was.", "In our tests the cohesive energies of 22 transition metals missed by 0.4 eV per atom on average, and a compound carries its elements' errors in proportion.", "The states at the Fermi level are averaged over about 0.1 eV.", "A label such as Mn1 counts that element's sites, in the structure's order.", "The formation energy is relative to antiferromagnetic δ-Mn (lower in r²SCAN than its usual form) and ferromagnetic bcc Fe.", "r²SCAN puts the magnetic metals Cr, Fe and Co too low in energy beside many of their compounds, so one that has been made can seem unstable, most of all where that element is among its competing phases. In our tests, the formation energies of CoSb, Co₂P, Zr₂Co, HfCo₂, FeGe, FeSi and Cr₃Si lay about 0.1 to 0.2 eV per atom above measured ones, but those of Pt's alloys with Cr or Fe (CrPt₃, FePt, FePt₃ and Fe₃Pt) lay about as far below.", "r²SCAN can give a metal moments that are too large, or that the real one lacks, and can choose the wrong order.", "r²SCAN's large moments on Mn made several metals' volumes over 5% too large in our tests."], "caution": "Some of these results are doubtful; see the notes after them.", "values": {"formation_energy_eV_per_atom": 0.064, "energy_above_hull_meV_per_atom": 64, "cohesive_energy_eV_per_atom": 3.88, "band_gap_eV": 0.0, "states_at_fermi_level_per_eV_per_atom": 0.66, "unenhanced_sommerfeld_coefficient_mJ_per_K2_per_mol_of_atoms": 1.57, "density_g_per_cm3": 7.26, "volume_Å3_per_atom": 12.67, "magnetic_order": "antiferromagnetic", "kind_of_order_is_decided_in_this_method": true, "net_moment_μB_per_formula_unit": 0.0, "dimensions_of_bonding": 3, "is_polar": true, "nearest_neighbours_Å": {"Fe–Fe": 2.44, "Mn–Mn": 2.53}, "neighbours": {"Mn1": "7 Mn at 2.56 to 3.00 Å and 7 Fe at 2.57 to 2.87 Å", "Mn2": "6 Mn (2 at 2.53 and 4 at 2.92 to 3.00 Å) and 8 Fe at 2.54 to 2.83 Å", "Mn3": "7 Mn at 2.53 to 2.98 Å and 7 Fe at 2.57 to 2.97 Å", "Fe1": "7 Fe (4 at 2.44 to 2.45 and 3 at 2.98 to 3.00 Å) and 7 Mn at 2.56 to 2.97 Å", "Fe2": "3 Fe (2 at 2.45 and 1 at 2.83 Å) and 8 Mn at 2.55 to 2.88 Å", "Fe3": "6 Fe (2 at 2.44 and 4 at 2.83 to 3.00 Å) and 7 Mn (2 at 2.54, 4 at 2.57 and 1 at 2.87 Å)"}, "lowest_mixture_of_other_formulas": [{"formula": "Fe", "share_of_atoms": 0.5}, {"formula": "Mn", "share_of_atoms": 0.5}], "energy_above_that_mixture_meV_per_atom": 64}, "structure": {"cell": {"a": 9.121, "b": 2.976, "c": 5.923, "beta": 108.93}, "sites": [["Mn", "2a", 0, 0, 0], ["Mn", "2a", -0.0078, 0, 0.503], ["Mn", "2a", 0.3318, 0, 0.1681], ["Fe", "2a", 0.32, 0, 0.6641], ["Fe", "2a", 0.6657, 0, 0.3469], ["Fe", "2a", 0.6673, 0, 0.8258]], "relaxed_in": "r²SCAN", "before_relaxation": {"source": "a calculated one from the Alexandria database", "space_group": "Cm", "cell": {"a": 8.987, "b": 2.465, "c": 5.822, "beta": 103.82}, "sites": [["Mn", "2a", 0, 0, 0], ["Mn", "2a", 0.0567, 0, 0.6162], ["Mn", "2a", 0.3857, 0, 0.2834], ["Fe", "2a", 0.331, 0, 0.6694], ["Fe", "2a", 0.6664, 0, 0.335], ["Fe", "2a", 0.7231, 0, 0.9471]]}}, "notes_on_the_results": {"notes": ["The crystal's relaxation moved far from the starting structure.", "Another structure of this formula, one from the Materials Project in space group P4/mmm, lies 50 meV per atom above the crystal."]}, "run_times": {"relaxation_and_ground_state": ["The learned potential PET-OMat, first guess at the structure, which DFT may not use (6 atoms): 8 s on 4 vCPUs (AMD EPYC).", "r²SCAN single point, 3 runs (6 atoms, spin-polarised): from 89 s (600 k-points, light settings) to 3.1 min (144 k-points) on 4 vCPUs, summing to 6.1 min.", "r²SCAN single point (12 atoms, 288 k-points, spin-polarised, light settings): 1.8 min on 16 vCPUs (AMD EPYC).", "r²SCAN relaxation, 9 runs (spin-polarised): from 13 s (6 atoms, 525 k-points, 2 steps) to 66 s (12 atoms, 240 k-points, 12 steps) on 16 vCPUs (AMD EPYC), summing to 5.3 min.", "r²SCAN single point, 35 runs (6 atoms, spin-polarised, light settings): from 22 s (600 k-points) to 50 s (768 k-points) on 4 vCPUs, summing to 18 min.", "r²SCAN single point, 30 runs (spin-polarised): from 9 s (12 atoms, 375 k-points, light settings) to 26 s (12 atoms, 594 k-points) on 16 vCPUs, summing to 7.4 min.", "r²SCAN single point with band energies (12 atoms, 594 k-points, bands at 376 k-points, spin-polarised): 80 s on 16 vCPUs (AMD EPYC).", "Together these used 5.8 vCPU-hours."]}}